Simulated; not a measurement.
{"formula": "Be2Sn2AsP3", "space_group": "C2", "property": "surface energy and band edges", "of": {"face": "(1 1 -1)", "terminations": ["As, with BeSn at 0.22 Å beneath it as cut", "P, with Sn at 0.15 Å beneath it as cut"]}, "method": {"name": "r²SCAN on a slab, with HSE06 for the band edges that are marked so", "program": "dft", "known_error": "In our tests on ten faces, ionisation energies were on average 0.4 eV off in HSE06 and 0.8 in r²SCAN, and up to 1.1 and 1.7 too low (MgO), and seven faces' affinities 0.3 and 0.4 eV off on average, and up to 0.9 and 1.2; the surface energy is untested."}, "notes": ["The band edges are the crystal's own, and leave out the face's states in the gap, which either side may hold.", "The cut breaks 4.7 Sn–P (2.52 to 2.53 Å), 2.4 Be–As (2.28 Å) and 2.4 Be–P (2.20 Å) bonds per nm², for the two new faces together.", "The slab's two sides differ, so its energy and stress are their means, and any pair of numbers is in the order of the terminations.", "The slab is bare and stoichiometric. A learned potential (PET-OMat) chose its cut and starting positions, from which r²SCAN relaxed it, with its middle held. A reconstruction may have been missed.", "The values leave out spin–orbit coupling."], "structure": {"cell": {"a": 12.241, "b": 5.459, "c": 5.459, "beta": 116.31}, "sites": [["Be", "4c", 0.1285, 0, 0.3872], ["Sn", "4c", 0.1259, 0.5118, 0.872], ["As", "2a", 0, 0.2001, 0], ["P", "2b", 0, 0.8081, 0.5], ["P", "4c", 0.2499, 0.2562, 0.7005]], "relaxed_in": "r²SCAN", "starting_structure": "a calculated one from the Open Quantum Materials Database", "slab": {"atoms": 40, "thickness_A": 19.3, "surface_cell": {"a": 6.7, "b": 6.71, "gamma": 109.7}}}, "values": {"mean_surface_energy_J_per_m2": 0.94, "ionisation_energy_eV": [5.15, 5.31], "electron_affinity_eV": [4.09, 4.24], "ionisation_energy_hse06_eV": [5.34, 5.51], "electron_affinity_hse06_eV": [3.87, 4.04], "empty_surface_states_below_conduction_bottom_eV": 0.44, "mean_tensile_surface_stress_averaged_over_directions_N_per_m": 0.5, "outer_atoms_move_out_from_slab_middle_A": [{"As": 0.12}, {"P": 0.04}]}, "ground_state": {"method": "r²SCAN", "program": "dft", "energy_above_hull_meV_per_atom": 6, "magnetic_order": "none"}, "notes_on_the_results": {"notes": ["Another cut of this face gives 0.96 J/m², as the mean of its two sides.", "The remaining notes are on the crystal's structure and ground state.", "At its size, the gap in r²SCAN is typically 20 to 40% too narrow, by our tests, and can be under half the real one."]}, "run_times": {"this_property": ["The learned potential PET-OMat, first guess at the structure, which DFT may not use (8 atoms): 11 s on 4 vCPUs (AMD EPYC).", "The learned potential PET-OMat, screening and relaxations of candidate slabs, 5 runs (at most 128 atoms): from 63 s (1 face) to 7.2 min (15 faces) on 16 vCPUs (AMD EPYC), summing to 13 min.", "r²SCAN single point, 30 runs: from 11 s (16 atoms, 126 k-points) to 5.0 min (80 atoms, 54 k-points, cell with vacuum) on 16 vCPUs (AMD EPYC), summing to 26 min.", "r²SCAN single point, 8 runs: from 10 s (8 atoms, 60 k-points) to 64 s (24 atoms, 9 k-points, cell with vacuum) on 4 vCPUs (AMD EPYC), summing to 4.2 min.", "r²SCAN relaxation in a fixed cell, 10 runs (cell with vacuum): from 16 s (24 atoms, 9 k-points, 5 steps) to 2.2 min (80 atoms, 10 k-points, 7 steps) on 16 vCPUs (AMD EPYC), summing to 9.5 min.", "r²SCAN single point with band energies, 5 runs (cell with vacuum): from 72 s (40 atoms, 25 k-points, bands at 20 k-points) to 2.5 min (80 atoms, 18 k-points, bands at 18 k-points) on 16 vCPUs (AMD EPYC), summing to 9.4 min.", "r²SCAN single point with band energies, 2 runs (8 atoms, bands at 1 k-point): 8 s (50 k-points) and 11 s (5×5×5 k-mesh) on 4 vCPUs (AMD EPYC).", "HSE06 single point with band energies (8 atoms, 5×5×5 k-mesh, bands at 4 k-points): 34 s on 16 vCPUs (AMD EPYC).", "HSE06 single point, 5 runs (cell with vacuum): from 3.4 min (24 atoms, 9 k-points) to 39 min (48 atoms, 6 k-points) on 16 vCPUs (AMD EPYC), summing to 88 min.", "Together these used 39 vCPU-hours.", "These runs were for 8 cuts of its faces together."]}}